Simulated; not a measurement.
{"formula": "C9H14O5", "space_group": "P2_1", "property": "relaxed structure and formation energy", "method": {"name": "r²SCAN+rVV10", "program": "dft", "known_error": "On molecular and organic crystals with hydrogen in our tests, none with a Hubbard U, it put 14 formation energies 0.1 eV per atom below their measured enthalpies, and made volumes 5% too small, on average. Its competing phases and elements may have used any of our builds. Put on one zero, their energies agreed within 0.13 meV per atom in nine of ten, but about one magnetic run in fifty ended in another state."}, "notes": ["The hull is built from a list of measured and predicted phases of these elements, in the same method. Most of those were relaxed by a learned potential and then loosely by DFT, which in a few left the potential's cell as it was.", "The formation energy leaves out zero-point energy, which matters with so much hydrogen.", "The cohesive energy is relative to free atoms, and not to free molecules.", "An organic compound can lie far above the hull and still keep, since its bonds change only over high barriers.", "The groups are judged by their atoms' distances, and leave out bonds to metals.", "A label such as C1 counts that element's sites, in the structure's order.", "The formation energy is relative to graphite, H₂ molecules and O₂ molecules.", "Our list of phases has no other structure of this formula, so none was compared.", "In a crystal of molecules, the gap in r²SCAN+rVV10 was typically 35 to 45% narrower than by G₀W₀ in our tests."], "values": {"formation_energy_eV_per_atom": -0.428, "energy_above_hull_meV_per_atom": 190, "cohesive_energy_eV_per_atom": 4.58, "band_gap_eV": 4.8, "gap_is_direct": false, "least_direct_gap_eV": 4.82, "density_g_per_cm3": 1.45, "volume_Å3_per_atom": 8.29, "magnetic_order": "none", "covalent_groups_of_non_metals_per_formula_unit": {"C9H14O5": 1}, "dimensions_of_bonding": 0, "is_polar": true, "nearest_neighbours_Å": {"H–O": 0.98, "C–H": 1.09, "C–O": 1.21}, "neighbours": {"C1": "2 H at 1.09 and 1.10 Å (108° apart), 1 O at 1.42 Å and 1 C at 1.51 Å (O–C–C 112°)", "C2 and C5": "1 H at 1.09 Å, 1 O at 1.42 to 1.47 Å and 2 C at 1.51 to 1.53 Å", "C3, C7 and C9": "3 H at 1.09 Å and 1 C at 1.50 to 1.52 Å", "C4": "2 O at 1.42 and 1.43 Å and 2 C at 1.51 and 1.52 Å", "C6": "2 O at 1.21 and 1.34 Å (121° apart) and 1 C at 1.54 Å", "C8": "1 O at 1.43 Å and 3 C (1 at 1.50, 1 at 1.53 and 1 at 1.54 Å)", "H1, H2, H3, H4, H5, H6, H7, H8, H9, H11, H12, H13 and H14": "1 C at 1.09 to 1.10 Å", "H10": "1 O at 0.98 Å, facing 1 O at 1.79 Å (O–H···O 177°)", "O1, O2 and O4": "2 C at 1.34 to 1.47 Å (110 to 115° apart)", "O3": "1 H at 0.98 Å and 1 C at 1.43 Å", "O5": "1 C at 1.21 Å"}, "lowest_mixture_of_other_formulas": [{"formula": "H2O", "space_group": "R-3", "share_of_atoms": 0.536, "formation_energy_eV_per_atom": -1.067, "structure_is_from": "the Materials Project"}, {"formula": "C", "share_of_atoms": 0.286}, {"formula": "CH4", "space_group": "I-43m", "share_of_atoms": 0.179, "formation_energy_eV_per_atom": -0.258, "structure_is_from": "the Materials Project"}], "energy_above_that_mixture_meV_per_atom": 190}, "structure": {"cell": {"a": 8.191, "b": 5.864, "c": 10.33, "beta": 110.66}, "sites": [["C", "2a", -0.0002, 0, 0.2575], ["C", "2a", 0.0989, 0.4897, 0.6442], ["C", "2a", 0.1527, 0.0904, 0.9022], ["C", "2a", 0.2372, 0.3252, 0.9179], ["C", "2a", 0.2548, 0.3274, 0.6906], ["C", "2a", 0.3327, 0.6851, 0.6251], ["C", "2a", 0.3568, 0.3704, 0.0644], ["C", "2a", 0.3732, 0.4302, 0.6204], ["C", "2a", 0.4349, 0.8791, 0.3151], ["H", "2a", 0.0108, 0.4497, 0.5397], ["H", "2a", 0.079, 0.1544, 0.2759], ["H", "2a", 0.0878, 0.8526, 0.2787], ["H", "2a", 0.072, 0.0797, 0.9665], ["H", "2a", 0.0712, 0.0506, 0.7958], ["H", "2a", 0.2202, 0.1514, 0.6576], ["H", "2a", 0.254, 0.9599, 0.9354], ["H", "2a", 0.2841, 0.3574, 0.1345], ["H", "2a", 0.3653, 0.9778, 0.3686], ["H", "2a", 0.3982, 0.3592, 0.4429], ["H", "2a", 0.413, 0.5406, 0.0725], ["H", "2a", 0.3855, 0.9242, 0.2059], ["H", "2a", 0.4122, 0.6981, 0.3254], ["H", "2a", 0.4617, 0.2447, 0.094], ["O", "2a", 0.1124, 0.5047, 0.8828], ["O", "2a", 0.1772, 0.7129, 0.638], ["O", "2a", 0.3016, 0.37, 0.4775], ["O", "2a", 0.3449, 0.346, 0.8352], ["O", "2a", 0.418, 0.8469, 0.6127]], "relaxed_in": "r²SCAN+rVV10", "before_relaxation": {"source": "a measured one from the Crystallography Open Database", "space_group": "P2_1", "cell": {"a": 8.376, "b": 5.986, "c": 10.469, "beta": 110.03}, "sites": [["C", "2a", 0.0008, 0, 0.267], ["C", "2a", 0.1006, 0.488, 0.6392], ["C", "2a", 0.1474, 0.1023, 0.8982], ["C", "2a", 0.2271, 0.3334, 0.9104], ["C", "2a", 0.2521, 0.3301, 0.6874], ["C", "2a", 0.3328, 0.6786, 0.6249], ["C", "2a", 0.3401, 0.3844, 0.0539], ["C", "2a", 0.3718, 0.4292, 0.6211], ["C", "2a", 0.4417, 0.8762, 0.3138], ["H", "2a", 0.0257, 0.4473, 0.5454], ["H", "2a", 0.0703, 0.1344, 0.2865], ["H", "2a", 0.0734, 0.8667, 0.2829], ["H", "2a", 0.0743, 0.0972, 0.9548], ["H", "2a", 0.0802, 0.0709, 0.8029], ["H", "2a", 0.221, 0.1736, 0.6608], ["H", "2a", 0.2352, 0.9914, 0.9293], ["H", "2a", 0.2716, 0.3729, 0.1138], ["H", "2a", 0.3792, 0.9605, 0.3606], ["H", "2a", 0.3875, 0.3536, 0.4528], ["H", "2a", 0.3885, 0.5322, 0.0587], ["H", "2a", 0.4033, 0.9198, 0.2197], ["H", "2a", 0.4244, 0.717, 0.323], ["H", "2a", 0.4335, 0.2707, 0.0825], ["O", "2a", 0.1043, 0.5074, 0.872], ["O", "2a", 0.1778, 0.707, 0.6339], ["O", "2a", 0.3049, 0.3691, 0.48], ["O", "2a", 0.3357, 0.35, 0.83], ["O", "2a", 0.4182, 0.8364, 0.6167]]}}, "measured": ["Measured at 150 K: a = 8.376 Å, b = 5.986 Å, c = 10.469 Å and β = 110.03° (Acta Crystallographica E, 2005; COD 2206842). The relaxed volume is 5.9% smaller. In the measured cell, the relaxed fractional coordinates put every atom but H within 0.17 Å of its measured place, and every H within 0.28 Å. A measured place of H is often rough, above all where it was found with X-rays, which hardly see H and put it too near the atom that it is bonded to."], "notes_on_the_results": {"notes": ["DFT reaches this structure both by itself and after a learned potential has taken the relaxation's first steps. No distortion of lower symmetry was looked for, except any that an order of spins or orbitals brings, so the crystal may be unstable against one.", "Its volume ends 6% smaller than in the measured structure from which it began. The calculation leaves out thermal and zero-point expansion.", "The strongest bonds, judged by their lengths, form separate C₉H₁₄O₅ groups, and the shortest contact between those is H–O at 1.79 Å. Between atoms other than H it is O–O at 2.77 Å.", "No moments survive from a start with parallel spins.", "The band gap is indirect, from a point near k = (0.25, 0, 0.33) to a point near k = (0, 0.39, 0.5). The least direct gap lies at a point near k = (0, 0.32, 0). Here k is in the reciprocal axes of the conventional cell."]}, "run_times": {"relaxation_and_ground_state": ["The learned potential PET-MAD, first guess at the structure, which DFT may not use (56 atoms): 29 s on 4 vCPUs (Intel Xeon).", "r²SCAN+rVV10 single point, 2 runs (56 atoms, 24 k-points, spin-polarised): 13 to 17 s each on 16 vCPUs (AMD EPYC).", "r²SCAN+rVV10 relaxation, 3 runs (56 atoms): from 12 s (96 k-points, 2 steps) to 28 s (24 k-points, 14 steps) on 16 vCPUs (AMD EPYC), summing to 54 s.", "r²SCAN+rVV10 single point with band energies, 2 runs (56 atoms, 24 k-points): 19 s (bands at 63 k-points) and 24 s (bands at 58 k-points) on 16 vCPUs (AMD EPYC).", "Together these used 36 vCPU-minutes."]}}